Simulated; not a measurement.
{"formula": "Ac2FeInO6", "space_group": "C2/m", "property": "effective masses", "method": {"name": "r²SCAN+U without spin–orbit coupling or phonons, as the bare bands' conductivity masses, averaged over each edge's carriers at 300 K", "program": "The DFT code and BoltzTraP2 26.3.1", "known_error": "We have no test on magnets or on bands as narrow as its electrons', whose masses depend strongly on the functional and the U, and whose real carriers often hop as small polarons."}, "notes": ["A carrier's mass is the harmonic mean over directions.", "The distance to the next band is the least at one k-point, among the states within 0.1 eV of the edge.", "The masses are averaged over magnetic domains.", "The moments are held in their order, which a real crystal may have lost at 300 K. Another order, even of nearly the same energy, can halve or double a heavy mass.", "These masses can depend strongly on the U, and with the same U two codes differed by a quarter in one of our tests. Real carriers in such a crystal may hop as small polarons, which are left out.", "The remaining notes are on the crystal's structure and ground state.", "In our tests on oxides, the gap in r²SCAN with a U missed measured ones by 0.5 eV on average, and was about as often too wide as too narrow.", "r²SCAN+U can choose the wrong magnetic order, or give one to a crystal that really has none."], "structure": {"cell": {"a": 9.998, "b": 5.756, "c": 5.834, "beta": 125.22}, "sites": [["Fe", "2a", 0, 0, 0], ["In", "2d", 0, 0.5, 0.5], ["Ac", "4i", 0.2511, 0, 0.7601], ["O", "4i", 0.2422, 0, 0.3251], ["O", "8j", 0.0469, 0.2439, 0.8055]], "relaxed_in": "r²SCAN+U (U = 2.5 eV on Fe)", "starting_structure": "a calculated one from the Alexandria database"}, "values": {"electron_mass_mₑ": 21, "electron_masses_by_direction_mₑ": {"at 18° from the normal to the ab plane": 12, "along b": 24, "at 18° from a": 47}, "electron_density_of_states_mass_mₑ": 17, "effective_density_of_conduction_states_at_300_K_per_cm3": 1.7e+21, "distance_to_the_next_conduction_band_of_its_spin_eV": 0.0, "hole_mass_mₑ": 1.0, "hole_masses_by_direction_mₑ": {"normal to the bc plane": 0.7, "along c": 1.3, "along b": 1.3}, "hole_density_of_states_mass_mₑ": 2.2, "effective_density_of_valence_states_at_300_K_per_cm3": 8.2e+19, "distance_to_the_next_valence_band_of_its_spin_eV": 0.36}, "ground_state": {"method": "r²SCAN+U", "program": "dft", "energy_above_hull_meV_per_atom": 31, "magnetic_order": "antiferromagnetic"}, "notes_on_the_results": {"notes": ["The magnetic cell is twice as large as the crystal's primitive cell. That folds the bands, so the next band can be the same one, brought from another wavevector."]}, "run_times": {"this_property": ["r²SCAN+U single point with band energies, 5 runs (20 atoms, 150 k-points, spin-polarised): from 47 s (bands at 98 k-points) to 4.3 min (bands at 320 k-points) on 16 vCPUs, summing to 12 min.", "BoltzTraP2, band interpolation and Boltzmann transport (20 atoms, 10 bands, 631 irreducible k-points): 8 s on 4 vCPUs (AMD EPYC).", "Together these used 3.2 vCPU-hours."]}}